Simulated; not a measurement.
{"formula": "V2Cr6Mn", "space_group": "C2/m", "property": "altermagnetism and spin splitting", "method": {"name": "r²SCAN", "program": "dft", "known_error": "Its classing of a given order agreed with a second analysis for all 137 antiferromagnets in our tests, so it is as sure as the calculated order and structure."}, "notes": ["The remaining notes are on the crystal's structure and ground state.", "r²SCAN puts the magnetic metals Cr, Fe and Co too low in energy beside many of their compounds, so one that has been made can seem unstable, most of all where that element is among its competing phases.", "r²SCAN can give a metal moments that are too large, or that the real one lacks, and can choose the wrong order."], "structure": {"cell": {"a": 9.385, "b": 2.958, "c": 8.898, "beta": 108.58}, "sites": [["V", "4i", 0.3354, 0, 0.7786], ["Cr", "4i", 0.0006, 0, 0.6665], ["Cr", "4i", 0.3301, 0, 0.112], ["Cr", "4i", 0.3336, 0, 0.4446], ["Mn", "2a", 0, 0, 0]], "relaxed_in": "r²SCAN", "starting_structure": "a calculated one from the Alexandria database"}, "values": {"is_altermagnet": false, "largest_spin_moment_within_a_sphere_μB": 2.81}, "ground_state": {"method": "r²SCAN", "program": "dft", "energy_above_hull_meV_per_atom": 25, "magnetic_order": "antiferromagnetic"}, "notes_on_the_results": {"notes": ["In the calculated order, spins are opposed in all of the Cr2–Cr2 pairs at 2.55 Å and in all of the Cr2–V pairs at 2.55 Å. An element's sites are numbered as they come in the structure. The real crystal's pattern can be another.", "It isn't an altermagnet, since a translation takes one spin's atoms to the other's, which makes the two spins' bands the same at every k-point. None of the orders that were searched is one."]}}